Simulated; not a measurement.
{"formula": "C20H10F10", "space_group": "P-1", "property": "electric field gradients and quadrupole couplings", "method": {"name": "r²SCAN+rVV10", "program": "dft", "known_error": "In our tests on 74 crystals, 83 quadrupole couplings of various elements lay typically 10% from the measured ones, and within 25% four times in five, though small ones can be far off."}, "notes": ["The gradients are for atoms at rest. Vzz is the tensor's principal value of largest size. A coupling is the size of eQVzz/h, for the isotope's tabulated quadrupole moment Q (Stone, IAEA, INDC(NDS)-0833, 2021). A site's number counts its element's sites in the structure's order.", "Our tests had no ²H. Where water or a CH₃, NH₃ or NH₄ group turns, a measured coupling is an average, and can be far smaller."], "caution": "Some of these results are doubtful; see the notes after them.", "values": {"sites": {"C1": {"Vzz_1e21_V_per_m2": -2.43, "asymmetry": 0.42}, "C2": {"Vzz_1e21_V_per_m2": 2.14, "asymmetry": 0.94}, "C3": {"Vzz_1e21_V_per_m2": 3.31, "asymmetry": 0.08}, "C4": {"Vzz_1e21_V_per_m2": 3.01, "asymmetry": 0.11}, "C5": {"Vzz_1e21_V_per_m2": 2.94, "asymmetry": 0.25}, "C6": {"Vzz_1e21_V_per_m2": -1.13, "asymmetry": 0.67}, "C7": {"Vzz_1e21_V_per_m2": 2.97, "asymmetry": 0.22}, "C8": {"Vzz_1e21_V_per_m2": 3.07, "asymmetry": 0.1}, "C9": {"Vzz_1e21_V_per_m2": -3.82, "asymmetry": 0.02}, "C10": {"Vzz_1e21_V_per_m2": -4.41, "asymmetry": 0.77}, "H1": {"Vzz_1e21_V_per_m2": 2.89, "asymmetry": 0.05, "Vzz_axis": "towards a neighbouring C", "isotope": "2H", "quadrupole_coupling_size_MHz": 0.2, "highest_NQR_line_MHz": 0.153}, "H2": {"Vzz_1e21_V_per_m2": 2.85, "asymmetry": 0.07, "Vzz_axis": "towards a neighbouring C", "isotope": "2H", "quadrupole_coupling_size_MHz": 0.197, "highest_NQR_line_MHz": 0.151}, "H3": {"Vzz_1e21_V_per_m2": 2.9, "asymmetry": 0.06, "Vzz_axis": "towards a neighbouring C", "isotope": "2H", "quadrupole_coupling_size_MHz": 0.2, "highest_NQR_line_MHz": 0.153}, "H4": {"Vzz_1e21_V_per_m2": 2.9, "asymmetry": 0.06, "Vzz_axis": "towards a neighbouring C", "isotope": "2H", "quadrupole_coupling_size_MHz": 0.2, "highest_NQR_line_MHz": 0.153}, "H5": {"Vzz_1e21_V_per_m2": 2.9, "asymmetry": 0.07, "Vzz_axis": "towards a neighbouring C", "isotope": "2H", "quadrupole_coupling_size_MHz": 0.201, "highest_NQR_line_MHz": 0.154}, "F1": {"Vzz_1e21_V_per_m2": 27.5, "asymmetry": 0.02}, "F2": {"Vzz_1e21_V_per_m2": 27.5, "asymmetry": 0.01}, "F3": {"Vzz_1e21_V_per_m2": 28.4, "asymmetry": 0.09}, "F4": {"Vzz_1e21_V_per_m2": 28.1, "asymmetry": 0.07}, "F5": {"Vzz_1e21_V_per_m2": 27.4, "asymmetry": 0.01}}}, "structure": {"cell": {"a": 5.768, "b": 8.434, "c": 8.856, "alpha": 72.45, "beta": 83.35, "gamma": 79.41}, "sites": [["C", "2i", 0.0484, 0.0247, 0.0463], ["C", "2i", 0.0807, 0.2332, 0.1824], ["C", "2i", 0.0842, 0.4556, 0.7579], ["C", "2i", 0.1368, 0.4562, 0.2876], ["C", "2i", 0.1427, 0.6762, 0.8632], ["C", "2i", 0.1579, 0.0728, 0.1461], ["C", "2i", 0.2195, 0.3022, 0.2586], ["C", "2i", 0.2238, 0.5232, 0.8334], ["C", "2i", 0.292, 0.8502, 0.4029], ["C", "2i", 0.3567, 0.9432, 0.2274], ["H", "2i", 0.1477, 0.3354, 0.735], ["H", "2i", 0.2516, 0.7283, 0.922], ["H", "2i", 0.2465, 0.5067, 0.3474], ["H", "2i", 0.3966, 0.4561, 0.8693], ["H", "2i", 0.3921, 0.2371, 0.2951], ["F", "2i", 0.0927, 0.7875, 0.4131], ["F", "2i", 0.2628, 0.9533, 0.4942], ["F", "2i", 0.4195, 0.8204, 0.1534], ["F", "2i", 0.4443, -0.0086, 0.7735], ["F", "2i", 0.4645, 0.7225, 0.4586]], "relaxed_in": "r²SCAN+rVV10", "starting_structure": "a measured one from the Crystallography Open Database"}, "ground_state": {"method": "r²SCAN+rVV10", "program": "dft", "energy_above_hull_meV_per_atom": 324, "magnetic_order": "none"}, "notes_on_the_results": {"notes": ["Where the asymmetry is near 1, Vzz's sign and axis say little.", "The remaining notes are on the crystal's structure and ground state.", "Its volume ends 10% smaller than in the measured structure from which it began. The calculation leaves out thermal and zero-point expansion.", "In our tests on crystals of molecules, so narrow a gap in r²SCAN+rVV10 was typically 25 to 40% narrower than HSE06's, which may itself be too narrow."]}, "run_times": {"this_property": ["r²SCAN+rVV10 single point with electric field gradients (40 atoms, 112 k-points): 31 s on 16 vCPUs (Intel Xeon)."]}}